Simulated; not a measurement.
{"step": "cyclo[C(CH2CH3)(SiI3)CHCHCHCH]* → cyclo[C(CH2CH3)(SiI2)CHCHCHCH]* + I*", "face": "IrSi(011)", "about": "Part of a network of reactions for the thermal atomic layer deposition of IrSi on itself. The slab was cut from the crystal at rev-vdW-DF2's lattice (a = 5.556, b = 3.295, c = 6.265 Å), and is 7.4 Å thick, with its lowest 50% of atoms held and Si outermost. In rev-vdW-DF2 it had the lowest surface energy, by only 1 to 3%, of 38 endings of 9 low-index faces that aren't polar, each in its smallest cell, at chemical potentials midway between those of the film's equilibria with its two neighbouring solids. In rev-vdW-DF2's tests of this slab with Cl, CO and an adatom, a finer k-mesh than the energies' moved an energy of adsorption by up to 0.03 eV (1.6%), and more held layers by 0.07 eV (4.1%), where the percentages are of those energies' mean size.", "method": "Plane-wave PAW DFT in our DFT code. rev-vdW-DF2 made the structures and vibrations, from starts that learned potentials proposed, and r²SCAN+rVV10, optB88-vdW and RPBE are single points on those structures. optB88-vdW is close kin to rev-vdW-DF2, so their agreement shows little, and RPBE has no dispersion, so it binds large fragments too weakly. A star marks what is adsorbed. Each fragment is alone in its cell on a clean face, where a film that grows is crowded and rough. Energies are electronic, with no zero-point energy unless they say so. The slab is Ir48Si48, with its lowest 48 atoms held, in a cell of 1.57 nm² by 27.5 Å, with a dipole correction. Its k-mesh is 2×2 shifted for structures and 2×2 shifted for energies, which are extrapolated from a Gaussian smearing of 0.2 eV. Each energy had a search for lower electronic states. rev-vdW-DF2's also tested for a magnet, and the other methods have spin only where it found one. Wavenumbers are with the slab held still, so by the reduced mass the stretch of a bond to one of its atoms is too low, by up to about half where that atom is much the lighter. Reactants and products are each at their lowest found, and apart, from runs that aren't among those timed here. For a metal complex that any cycle doses, a whole silane, H2, O2, O3 and N2O, that is only among the forms in which it lands from the gas. Free molecules and solids were relaxed in rev-vdW-DF2 too, in cells and meshes of their own, and each method has one cutoff for them and the slab. Atoms count as bonded within 1.22 times the sum of their covalent radii plus 0.1 Å, and hollows of different stacking aren't told apart.", "search": "The learned potential PET-MAD began 18 scans and 40 guesses with the bonds half made, and refined the lowest, which it also tried at 24 other places. Another learned potential climbed from 32 copies of the lowest tops. DFT tried 4 of the lowest paths, and a lower one may exist. Moves between sites and conformers are taken to be faster than the step. One calculator jumped between all these structures, which is the likely cause of any warning on its trajectory's energy.", "known_errors": ["Against 15 barriers of small molecules on Ru, Rh, Ir and NiAl, derived from measurements (three are those of functionals that match molecular beams, one of them RPBE), the mean absolute error was 0.41 eV (46% of the mean size) in rev-vdW-DF2, 0.50 (55%) in r²SCAN+rVV10, 0.35 (39%) in optB88-vdW and 0.16 (18%) in RPBE. On average rev-vdW-DF2 put the 7 from the gas 0.56 eV (77%) too low, the 5 splittings on the surface 0.29 eV (31%) too low and the 3 recombinations 0.28 eV (22%) too high. In rev-vdW-DF2, 29 differences between them of over 0.2 eV (0.87 on average) were 58% off, and 86% had the right sign. So rev-vdW-DF2 missed our pass mark (0.2 eV and 25%, with differences under 50% off and 85% right in sign). RPBE met it. Trends between faces are barely tested. No measured case had a halogen, a precursor or a large ligand, or was on Mo or a silicide.", "A random 162 steps were searched again on PET-MAD alone, about three times as hard and from another seed. In rev-vdW-DF2 its top was over 0.1 eV lower (about 14% of a typical barrier) in 24, and that much higher in 11. Only 10 of the lower ones were converged saddles that lead to the products, and those were at most 0.5 eV lower.", "As a test of the program alone, VASP made r²SCAN+rVV10 single points on the same structures for 1099 steps of smaller fragments without spin. Its barriers differed from our DFT code's by a mean 0.004 eV (0.6% of their mean size), and by at most 0.03."], "outcome": "The top is a saddle that was converged on DFT's forces, with a negative curvature along its mode. DFT relaxations from its two sides gave the structures before and after it. Those could stop at 0.05 eV/Å, so either may be a shelf and no true minimum.", "top_above_the_reactants_eV": {"rev-vdW-DF2": 1.05, "r²SCAN+rVV10": 1.26, "optB88-vdW": 0.98, "RPBE": 0.98, "range": "0.28 eV, 26% of their mean size (0.28 eV without RPBE)"}, "top_above_the_free_molecule_eV": {"rev-vdW-DF2": -0.85, "r²SCAN+rVV10": -1.01, "optB88-vdW": -0.89, "RPBE": 0.91, "range": "1.92 eV, 210% of their mean size (0.16 eV without RPBE)", "signs": "differ, but only by RPBE's"}, "reaction_energy_eV": {"rev-vdW-DF2": -2.3, "r²SCAN+rVV10": -2.49, "optB88-vdW": -2.14, "RPBE": -1.66, "range": "0.83 eV, 39% of their mean size (0.35 eV without RPBE)", "signs": "agree"}, "rates": {"about": "By transition-state theory, at kT/h over the highest in free energy of the top and the two sides, with no tunnelling, diffusion or count of equivalent paths. Where two fragments meet, a constant is per site, and is to be multiplied by both coverages. The adsorbate's atoms vibrate harmonically on a rigid slab, with imaginary modes and those under 50 cm⁻¹ raised to that, which understates the entropy of what is loosely bound.", "°C": [200, 300, 400], "forward": {"rev-vdW-DF2_zero_point_change_to_the_top_eV": -0.02, "rev-vdW-DF2_prefactor_over_the_top_at_300_°C_per_s": "4.7e+13", "log10_rate_constant_per_s": {"rev-vdW-DF2": [2.6, 4.6, 6.0], "r²SCAN+rVV10": [0.3, 2.7, 4.4], "optB88-vdW": [3.3, 5.2, 6.5], "RPBE": [3.4, 5.2, 6.5], "range": [3.1, 2.5, 2.1], "range_without_RPBE": [3.0, 2.5, 2.1]}}, "backward": {"rev-vdW-DF2_zero_point_change_to_the_top_eV": -0.04, "rev-vdW-DF2_prefactor_over_the_top_at_300_°C_per_s": "2.9e+13", "log10_rate_constant_per_s": {"rev-vdW-DF2": [-21.9, -15.7, -11.3], "r²SCAN+rVV10": [-26.2, -19.2, -14.3], "optB88-vdW": [-19.4, -13.6, -9.6], "RPBE": [-14.3, -9.4, -6.0], "range": [11.9, 9.8, 8.3], "range_without_RPBE": [6.8, 5.6, 4.7]}}, "from_the_gas": {"about": "Of an ideal gas that is trapped at every collision, and then either leaves or takes this step, on 15 sites a nm².", "collisions_per_site_and_s_at_10_Pa": [3600.0, 3300.0, 3000.0], "log10_chance_per_collision": {"rev-vdW-DF2": [0.0, -0.1, -0.7], "r²SCAN+rVV10": [0.0, 0.0, -0.1], "optB88-vdW": [0.0, -0.1, -0.5], "RPBE": [-17.0, -15.2, -13.9], "range": [17.0, 15.2, 13.8], "range_without_RPBE": [0.0, 0.1, 0.6]}}}, "in_rev-vdW-DF2": {"apart": {"cyclo[C(CH2CH3)(SiI3)CHCHCHCH]*": "C to 1 Si (×2); C to 1 Ir (×2)", "cyclo[C(CH2CH3)(SiI2)CHCHCHCH]*": "Si to 1 Ir; I to 1 Ir; C to 1 Si (×2); C to 1 Ir (×2)", "I*": "I to 1 Si"}, "along_the_path": {"before": {"eV_against_the_top_on_the_structures_mesh": -0.95, "parting_Si9–I11_Å": 2.47, "bonded": "C to 1 Si (×2); C to 1 Ir (×2)"}, "top": {"eV_against_the_top_on_the_structures_mesh": 0.0, "parting_Si9–I11_Å": 3.33, "bonded": "I to 1 Si; C to 1 Si; C to 1 Ir"}, "after": {"eV_against_the_top_on_the_structures_mesh": -0.45, "parting_Si9–I11_Å": 5.58, "bonded": "I to 1 Si; C to 1 Si (×2); C to 1 Ir (×2)"}}, "at_the_top": {"bonds_to_the_slab_Å": {"I11–Si(s)": [2.61], "C13–Si(s)": [1.89], "C15–Ir(s)": [2.34]}, "own_bonds_Å": {"C1–C5": 1.53, "C5–C8": 1.55, "C8–Si9": 2.02, "Si9–I10": 2.5, "Si9–I12": 2.5, "C8–C13": 1.55, "C13–C15": 1.51, "C15–C17": 1.44, "C8–C19": 1.47, "C17–C19": 1.38}, "bader_charge_e": -0.86, "bader_charges_e": {"C1": 0.02, "C5": 0.03, "C8": -0.45, "Si9": 1.28, "I10": -0.4, "I11": -0.36, "I12": -0.4, "C13": -0.62, "C15": -0.1, "C17": -0.04, "C19": -0.04}, "work_function_eV": {"clean": 4.95, "with_it": 4.99}, "d_band_centre_of_the_bonded_atoms_when_clean_eV": -2.14, "largest_move_of_a_slab_atom_Å": 0.19, "wavenumbers_cm-1": "26i 12 19 30 34 44 45 69 84 93 97 109 133 165 185 213 251 268 304 325 370 419 425 564 618 670 746 760 778 839 845 899 931 948 976 1027 1042 1061 1078 1115 1148 1208 1256 1260 1310 1357 1360 1407 1438 1440 1449 2860 2933 2936 2943 2996 3007 3026 3102 3119", "structure_Å": "C1 0.00 0.00 3.17; H2 1.06 -0.24 3.03; H3 -0.59 -0.75 2.62; H4 -0.22 -0.11 4.25; C5 -0.28 1.41 2.66; H6 0.45 2.12 3.09; H7 -0.08 1.43 1.57; C8 -1.73 1.92 2.86; Si9 -1.57 3.17 4.45; I10 -3.75 4.34 4.84; I11 0.46 5.19 2.75; I12 -0.91 1.98 6.55; C13 -2.38 2.88 1.84; H14 -2.35 3.95 2.10; C15 -3.79 2.37 1.60; H16 -4.61 3.09 1.55; C17 -3.94 1.19 2.42; H18 -4.86 0.62 2.50; C19 -2.77 0.92 3.11; H20 -2.63 0.06 3.77; Si(s) 0.60 5.33 0.15; Si(s) -1.80 2.77 0.04; Ir(s) -3.94 1.60 -0.60"}}, "notes": ["cyclo[C(CH2CH3)(SiI3)CHCHCHCH]* is taken as it lands from the gas, with no full bond from its Si to the slab. A form with one may be much lower, and may be the one in which it lands on another face."], "run_times": ["a search for a fragment's poses with the learned potential PET-MAD (116 atoms): 1,211 s on 16 vCPUs (AMD EPYC).", "a search for a step's saddles with the learned potential PET-MAD (116 atoms): 1,008 s on 16 vCPUs (AMD EPYC).", "rev-vdW-DF2 search for a saddle and its ends in our DFT code, with the learned potential PET-MAD choosing the steps, 2 runs (116 atoms): 1,014 to 1,554 s each on 16 vCPUs (AMD EPYC, Intel Xeon).", "rev-vdW-DF2 relaxation of a slab in our DFT code (96 atoms): 55 s on 16 vCPUs (AMD EPYC).", "rev-vdW-DF2 single point on a slab in our DFT code, with a search for lower electronic states, 3 runs (96 to 116 atoms): 26 to 667 s each on 16 vCPUs (AMD EPYC, Intel Xeon).", "r²SCAN+rVV10 single point on a slab in our DFT code, with a search for lower electronic states, 2 runs (96 to 116 atoms): 161 to 369 s each on 16 vCPUs (AMD EPYC, Intel Xeon).", "optB88-vdW single point on a slab in our DFT code, with a search for lower electronic states, 2 runs (96 to 116 atoms): 31 to 62 s each on 16 vCPUs (AMD EPYC).", "RPBE single point on a slab in our DFT code, with a search for lower electronic states, 2 runs (96 to 116 atoms): 26 to 115 s each on 16 vCPUs (AMD EPYC, Intel Xeon).", "searches for saddles and their ends with a learned potential, and not DFT (116 atoms): 35 s on one shared H100.", "rev-vdW-DF2 force constants of an adsorbate by finite differences in our DFT code, 4 runs (116 atoms): 702 to 2,132 s each on 16 vCPUs (AMD EPYC, Intel Xeon)."]}